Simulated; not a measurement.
{"formula": "FrNaPo", "space_group": "P4/nmm", "property": "refractive index and optical absorption", "method": {"name": "r²SCAN with spin–orbit coupling, by independent particles, with the shift that would give HSE06's gap without the coupling, and without excitons, local fields or phonons", "program": "dft", "known_error": "In our tests it missed 15 measured gaps of compounds of Tl, Pb or Bi by 0.4 eV on average, mostly too low, and eight refractive indices were 4% too high."}, "notes": ["Each transition is smeared by 0.1 eV, which limits how well an onset is placed.", "The remaining notes are on the crystal's structure and ground state.", "Nearly all the compounds of Fr and Po from which the hull is built are copies of like elements' compounds, so a missing competing phase is likelier than usual.", "Without spin–orbit coupling, the gap in r²SCAN+rVV10 of a compound of Pb, Bi or Po can be far wider than the real one, as it is in PbTe and Bi₂Te₃.", "With spin–orbit coupling a gap in r²SCAN+rVV10 is usually too narrow, so it needn't be nearer the real one than the gap without."], "caution": "Some of these results are doubtful; see the notes after them.", "structure": {"origin_choice": 2, "cell": {"a": 5.43, "c": 8.806}, "sites": [["Fr", "2c", 0.25, 0.25, 0.3458], ["Na", "2a", 0.75, 0.25, 0], ["Po", "2c", 0.25, 0.25, 0.8022]], "relaxed_in": "r²SCAN+rVV10", "starting_structure": "a guess, made by putting other elements into another crystal's structure, with its cell estimated from like compounds, by learned potentials and a fit to DFT's volumes"}, "values": {"refractive_index_at_long_wavelengths": 2.32, "electronic_permittivity": 5.38, "refractive_index_at_589_nm": 2.52, "refractive_index_at_589_nm_by_polarisation": {"across c": 2.51, "along c": 2.55}, "birefringence_at_long_wavelengths": 0.004, "birefringence_at_589_nm": 0.039, "abbe_number": null, "onset_of_direct_absorption_at_1_per_μm_eV": 1.31, "onset_above_band_gap_eV": 0.24, "onset_of_direct_absorption_at_10_per_μm_eV": 2.71, "direct_absorption_at_589_nm_per_μm": 6.0, "efficiency_of_an_ideal_solar_cell_0.5_μm_thick_by_direct_absorption_percent": 25.2}, "ground_state": {"method": "r²SCAN+rVV10", "program": "dft", "energy_above_hull_meV_per_atom": 0, "magnetic_order": "none"}, "notes_on_the_results": {"notes": ["Every transition is moved up by 0.13 eV, which without the coupling would make the least direct gap 1.86 eV, as in HSE06. The coupling narrows r²SCAN's least direct gap by 0.65 eV, to 1.08 eV, which the shift makes 1.21 eV. It narrows r²SCAN's band gap by 0.69 eV, and the same change turns the 1.75 eV in HSE06 into 1.07 eV.", "Some polarisation reaches 1 per μm at 1.27 eV, and at 1.41 eV all of them do, a spread of 0.14 eV. By axis, it is first reached at 1.27 eV across c and 1.41 eV along c.", "Up to 8 eV, the mean ε₂, smoothed by 0.1 eV, has a peak of 6.9 at 4.2 eV.", "Light of 589 nm lies above the direct gap, so the index there is the real part of a complex one, which we haven't tested and which can change fast with the wavelength. The mean index rises by 0.1196 from 656 to 486 nm, for an Abbe number of 12.7, which doesn't count, since the crystal absorbs at or near those wavelengths.", "Sunlight (AM1.5G) offers 45.0 mA/cm² above the band gap of 1.07 eV, of which a film 500 nm thick on a mirror, with no reflection at its front, absorbs 35.7 by direct transitions. With only the radiative loss of a perfect absorber with that gap, a film's efficiency would be 25.2%.", "Without the coupling, by the same functional and shift, absorption would reach 1 per μm at 1.91 eV, which is 0.16 eV above its band gap of 1.75 eV; the spread between polarisations would be 0.17 eV; at 589 nm the absorption would be 3.3 per μm and the index 2.55; a film's efficiency would be 22.1%."]}, "run_times": {"this_property": ["r²SCAN single point, 2 runs (6 atoms): 9 s (36 k-points) and 11 s (150 k-points) on 4 vCPUs (Intel Xeon).", "r²SCAN single point with band energies, 2 runs (6 atoms, 36 k-points): 10 s (bands at 12 k-points) and 15 s (bands at 44 k-points) on 4 vCPUs (Intel Xeon).", "HSE06 single point with band energies (6 atoms, 75 k-points, bands at 4 k-points): 19 s on 32 vCPUs (Intel Xeon).", "r²SCAN+SOC single point with band energies (6 atoms, 36 k-points, with a search for the band edges over many further k-points): 76 s on 16 vCPUs (Intel Xeon).", "r²SCAN+SOC single point with independent-particle optics (6 atoms, 216 k-points, 5,832-point k-mesh for the optics, 88 empty bands): 30 min on 32 vCPUs (Intel Xeon).", "r²SCAN single point with independent-particle optics (6 atoms, 216 k-points, 5,832-point k-mesh for the optics, 44 empty bands): 3.5 min on 16 vCPUs (Intel Xeon).", "r²SCAN single point with independent-particle optics (6 atoms, 64 k-points, 44 empty bands, k·p interpolation between the k-points): 3.1 min on 4 vCPUs (Intel Xeon).", "Together these used 18 vCPU-hours."]}}